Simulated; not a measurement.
{"formula": "C15H10BF2N3O2", "space_group": "P-1", "property": "orbital make-up of the electronic states", "method": {"name": "r²SCAN+rVV10, with Löwdin's projections of the states", "program": "our DFT code", "known_error": "In our tests on 61 crystals, our DFT code and VASP agreed within 0.05 eV on a centre and 1 point on a share nine times in ten, but another choice of orbitals often changes a share by 10 to 60% of itself, and typically moves a centre by 0.1 eV, or by 0.3 for an early metal's d and 0.7 for a metal's p."}, "notes": ["Our DFT code projects the states on free atoms' orbitals, made orthogonal by Löwdin's method, and our own script averages over energy, so counts and shares are approximate.", "A shell's centre is the mean energy of the middle 80% of its filled states, over all its element's atoms, and its marks are the means around their 10% and 90% points. Its count includes its share of the bonds, so a formally empty shell has one too.", "Energies are from the valence-band top, and states are counted down to −12 eV. A shell may have gaps between its marks, so its centre is a mean and needn't be a level. Weight in a distant band can pull a mark far out, and the centre too.", "The shares of the highest filled and the lowest empty state are means over any states that are degenerate with them. Those within 0.3 eV can differ, since a flatter band nearby can outweigh that state.", "The rest of the states lies in shells that aren't named, such as most elements' outer s, or in no orbital, as between the atoms."], "caution": "Some of these results are doubtful; see the notes after them.", "values": {"filled_shells": {"C 2p": {"electrons_per_atom": 2.8, "centre_eV": -4.97, "lower_mark_eV": -9.6, "upper_mark_eV": -1.1}, "H 1s": {"electrons_per_atom": 0.7, "centre_eV": -6.33, "lower_mark_eV": -10.0, "upper_mark_eV": -3.8}, "B 2p": {"electrons_per_atom": 1.1, "centre_eV": -6.85, "lower_mark_eV": -9.5, "upper_mark_eV": -4.6}, "O 2p": {"electrons_per_atom": 4.4, "centre_eV": -3.88, "lower_mark_eV": -8.7, "upper_mark_eV": -1.7}, "N 2p": {"electrons_per_atom": 3.0, "centre_eV": -6.16, "lower_mark_eV": -9.7, "upper_mark_eV": -1.4}, "F 2p": {"electrons_per_atom": 5.5, "centre_eV": -4.7, "lower_mark_eV": -7.3, "upper_mark_eV": -3.2}}, "shares_within_0.3_eV_of_the_valence_band_top_percent": {"C 2p": 97, "N 2p": 1, "the rest": 1}, "shares_within_0.3_eV_of_the_conduction_band_bottom_percent": {"C 2p": 67, "O 2p": 17, "N 2p": 13, "the rest": 2}, "shares_of_the_highest_filled_state_percent": {"C 2p": 98, "O 2p": 1, "the rest": 1}, "shares_of_the_lowest_empty_state_percent": {"C 2p": 67, "O 2p": 15, "N 2p": 14, "the rest": 2}}, "structure": {"cell": {"a": 7.862, "b": 7.844, "c": 10.808, "alpha": 87.73, "beta": 83.81, "gamma": 73.02}, "sites": [["C", "2i", 0.0088, 0.0076, 0.2473], ["C", "2i", 0.044, 0.1942, 0.4216], ["C", "2i", 0.0438, 0.5764, 0.1429], ["C", "2i", 0.0634, 0.825, 0.2208], ["C", "2i", 0.1185, 0.0809, 0.3203], ["C", "2i", 0.1522, 0.2621, 0.4867], ["C", "2i", 0.1427, 0.8804, 0.8017], ["C", "2i", 0.1928, 0.5284, 0.2107], ["C", "2i", 0.2058, 0.6838, 0.2606], ["C", "2i", 0.217, 0.6936, 0.7961], ["C", "2i", 0.3029, 0.0362, 0.2857], ["C", "2i", 0.3343, 0.2154, 0.4495], ["C", "2i", 0.3537, 0.6476, 0.8731], ["C", "2i", 0.3619, 0.8066, 0.9239], ["C", "2i", 0.4117, 0.1026, 0.3502], ["H", "2i", 0.0108, 0.5087, 0.9065], ["H", "2i", 0.098, 0.7727, 0.5496], ["H", "2i", 0.0968, 0.3493, 0.5654], ["H", "2i", 0.1749, 0.6046, 0.7413], ["H", "2i", 0.2795, 0.3949, 0.2199], ["H", "2i", 0.3035, 0.6957, 0.3199], ["H", "2i", 0.361, 0.9517, 0.2065], ["H", "2i", 0.4381, 0.5153, 0.8905], ["H", "2i", 0.4523, 0.8258, 0.9873], ["H", "2i", 0.4459, 0.9307, 0.676], ["B", "2i", 0.208, 0.1451, 0.9073], ["O", "2i", 0.3814, 0.4015, 0.5943], ["O", "2i", 0.3879, 0.7696, 0.513], ["N", "2i", 0.0336, 0.247, 0.8516], ["N", "2i", 0.2367, 0.9459, 0.881], ["N", "2i", 0.4502, 0.288, 0.5149], ["F", "2i", 0.1954, 0.1752, 0.0343], ["F", "2i", 0.3505, 0.2013, 0.8489]], "relaxed_in": "r²SCAN+rVV10", "starting_structure": "a measured one from the Crystallography Open Database"}, "ground_state": {"method": "r²SCAN+rVV10", "program": "our DFT code", "energy_above_hull_meV_per_atom": 343, "magnetic_order": "none"}, "notes_on_the_results": {"notes": ["What a shell has below the lowest energy that is counted, as in the 2s bands of N, O and F, is left out, so its count can be short. That limit may run through a band here, so the marks and centres of H 1s may depend on it.", "The remaining notes are on the crystal's structure and ground state.", "Its volume ends 7% smaller than in the measured structure from which it began. The calculation leaves out thermal and zero-point expansion.", "In our tests on crystals of molecules, so narrow a gap in r²SCAN+rVV10 was typically 25 to 40% narrower than HSE06's, which may itself be too narrow."]}, "run_times": {"this_property": ["Our DFT code, r²SCAN+rVV10 single point with density of states (66 atoms, 48 k-points, 384-point k-mesh for the density of states): 3.9 min on 16 vCPUs (Intel Xeon)."]}}